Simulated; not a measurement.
{"formula": "NpTa3O10", "space_group": "Fddd", "property": "effective masses", "method": {"name": "r²SCAN without spin–orbit coupling or phonons, as the bare bands' conductivity masses, averaged over each edge's carriers at 300 K", "program": "The DFT code and BoltzTraP2 26.3.1"}, "notes": ["A carrier's mass is the harmonic mean over directions.", "The distance to the next band is the least at one k-point, among the states within 0.1 eV of the edge.", "The masses are averaged over magnetic domains.", "The moments are held in their order, which a real crystal may have lost at 300 K. Another order, even of nearly the same energy, can halve or double a heavy mass.", "Values are capped at 50 mₑ. A heavier mass is only rough, and the interpolation's noise can make it far too light.", "In reality an actinide's 5f bands are much changed by spin–orbit coupling and by correlation, which are left out, so the figures for any edge that is made of them are only a rough guide.", "The remaining notes are on the crystal's structure and ground state.", "A partly filled 5f shell has several states in r²SCAN, and a calculation can end in one that is up to 0.1 eV per atom above the lowest, with another gap and another ranking of the magnetic orders.", "The ground state's moments on neptunium are the spins alone, without the orbital moments that spin–orbit coupling brings. The real moments on neptunium, and their order, may be quite different, or they may vanish.", "r²SCAN puts the filled 5f levels of neptunium too high and the empty ones too low, so the real gap may be much wider than r²SCAN's, as it was by 1.5 to 2 eV in our tests of three dioxides.", "r²SCAN can choose the wrong magnetic order, or give one to a crystal that really has none."], "caution": "Some of these results are doubtful; see the notes after them.", "values": {"electron_mass_mₑ": "over 50", "electron_masses_by_direction_mₑ": {"along a": 29, "along c": "over 50", "along b": "over 50"}, "electron_density_of_states_mass_mₑ": 21, "effective_density_of_conduction_states_at_300_K_per_cm3": 2.4e+21, "distance_to_the_next_conduction_band_of_its_spin_eV": 0.0, "hole_mass_mₑ": "over 50", "hole_masses_by_direction_mₑ": {"along a": "over 50", "along c": "over 50", "along b": "over 50"}, "hole_density_of_states_mass_mₑ": 33, "effective_density_of_valence_states_at_300_K_per_cm3": 4.8e+21, "distance_to_the_next_valence_band_of_its_spin_eV": 0.0}, "structure": {"origin_choice": 2, "cell": {"a": 7.443, "b": 12.869, "c": 15.883}, "sites": [["Np", "8a", 0.125, 0.125, 0.125], ["Ta", "8b", 0.125, 0.125, 0.625], ["Ta", "16g", 0.125, 0.125, 0.3857], ["O", "16f", 0.125, 0.3295, 0.125], ["O", "16g", 0.125, 0.125, 0.0086], ["O", "16g", 0.125, 0.125, 0.5014], ["O", "32h", 0.0712, 0.2729, 0.8782]], "relaxed_in": "r²SCAN", "starting_structure": "a guess, made by putting other elements into another crystal's structure, and relaxing or resizing it with learned potentials"}, "ground_state": {"method": "r²SCAN", "program": "dft", "energy_above_hull_meV_per_atom": 0, "magnetic_order": "antiferromagnetic"}, "notes_on_the_results": {"notes": ["Electrons: 29.3 mₑ along a, 960 along c and 1100 along b, with a harmonic mean of 83. Their density-of-states mass, with all bands and valleys, is 20.9 mₑ. At the edge's own wavevector, the next band of its spin lies 0.01 eV higher. Among the states within 0.1 eV of the edge, that vertical distance falls to zero.", "Holes: 73 mₑ along a, 930 along c and 1100 along b, with a harmonic mean of 190. Their density-of-states mass, with all bands and valleys, is 33.3 mₑ. At the edge's own wavevector, the next band of its spin lies 0.01 eV lower. Among the states within 0.1 eV of the edge, that vertical distance falls to zero.", "The gap of these bands, 1.80 eV, is well under HSE06's, 4.05, so their edges may be other states than the real ones, or have other shapes.", "The magnetic cell is twice as large as the crystal's primitive cell. That folds the bands, so the next band can be the same one, brought from another wavevector.", "The interpolation failed our checks on a uniform k-mesh of 72 points, so these masses are from one of 200, with any finer points near the band edges.", "The remaining notes are on the crystal's structure and ground state.", "In its magnetic order, a distortion strains the crystal by up to 0.3% and shifts atoms by up to 0.03 Å, which is averaged out in the structure that is given."], "on_the_method": {"known_error": "We have no test on magnets or on bands as narrow as its electrons' and holes', whose masses depend strongly on the functional, and whose real carriers often hop as small polarons."}}, "run_times": {"this_property": ["r²SCAN single point with band energies, 14 runs (56 atoms, 54 k-points, spin-polarised): from 5.8 min (bands at 1 k-point) to 21 min (bands at 160 k-points) on 16 vCPUs (Intel Xeon), summing to 2.7 h.", "BoltzTraP2, band interpolation and Boltzmann transport, 2 runs (56 atoms, 20 bands): 5 s (65 irreducible k-points) and 7 s (28 irreducible k-points) on 4 vCPUs (Intel Xeon).", "Together these used 44 vCPU-hours."]}}